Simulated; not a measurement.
{"formula": "Nb4N3", "space_group": "I4/mmm", "property": "electric field gradients and quadrupole couplings", "method": {"name": "r²SCAN", "program": "dft", "known_error": "In our tests on 74 crystals, 83 quadrupole couplings of various elements lay typically 10% from the measured ones, and within 25% four times in five, though small ones can be far off."}, "notes": ["The gradients are for atoms at rest. Vzz is the tensor's principal value of largest size. A coupling is the size of eQVzz/h, for the isotope's tabulated quadrupole moment Q (Stone, IAEA, INDC(NDS)-0833, 2021). A site's number counts its element's sites in the structure's order."], "caution": "Some of these results are doubtful; see the notes after them.", "structure": {"cell": {"a": 4.394, "c": 8.622}, "sites": [["Nb", "4c", 0, 0.5, 0], ["Nb", "4e", 0, 0, 0.2596], ["N", "2a", 0, 0, 0], ["N", "4d", 0, 0.5, 0.25]], "relaxed_in": "r²SCAN", "starting_structure": "a calculated one from the Materials Project"}, "values": {"sites": {"Nb1": {"Vzz_1e21_V_per_m2": 4.81, "asymmetry": 0.32, "Vzz_axis": "at right angles to c (towards a neighbouring N)", "isotope": "93Nb", "quadrupole_coupling_size_MHz": 37.2, "highest_NQR_line_MHz": 6.15}, "Nb2": {"Vzz_1e21_V_per_m2": -1.4, "asymmetry": 0.0, "Vzz_axis": "along c (towards a neighbouring N)", "isotope": "93Nb", "quadrupole_coupling_size_MHz": 10.9, "highest_NQR_line_MHz": 1.81}, "N1": {"Vzz_1e21_V_per_m2": 3.14, "asymmetry": 0.0, "isotope": "14N", "quadrupole_coupling_size_MHz": 1.55, "highest_NQR_line_MHz": 1.16}, "N2": {"Vzz_1e21_V_per_m2": -1.4, "asymmetry": 0.0, "isotope": "14N", "quadrupole_coupling_size_MHz": 0.692, "highest_NQR_line_MHz": 0.519}}}, "ground_state": {"method": "r²SCAN", "program": "dft", "energy_above_hull_meV_per_atom": 80, "magnetic_order": "none"}, "notes_on_the_results": {"notes": ["At Nb2, a coarser mesh of k-points changes the gradient by 6%.", "By Löwdin's projections, Nb1's d orbitals hold 4.05 electrons, and dxy + dx²−y² − (dxz + dyz)/2 − dz² is +0.38, with z along the axis of Vzz; Nb2's d orbitals hold 3.96 electrons, and dxy + dx²−y² − (dxz + dyz)/2 − dz² is −0.28, with z along the axis of Vzz. These counts move charge from anions to cations, so they compare only between sites with like neighbours, and to about 0.03 electron. A positive imbalance makes Vzz more positive, but uneven p orbitals, which aren't counted, often outweigh it.", "At N1 and N2, a coarser mesh of k-points may change the gradient by up to a quarter, or by 0.04 × 10²¹ V/m² where it is small."]}, "run_times": {"this_property": ["r²SCAN single point with electric field gradients (7 atoms, 4,800 k-points): 7 s on 16 vCPUs (AMD EPYC).", "r²SCAN single point with electric field gradients (7 atoms, 2,304 k-points): 11 s on 4 vCPUs (Intel Xeon).", "r²SCAN single point (7 atoms, 1,024 k-points): 8 s on 4 vCPUs (Intel Xeon).", "Together these used 3.1 vCPU-minutes."]}}